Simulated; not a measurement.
{"formula": "Ca[B(OH)4]2", "space_group": "P-1", "property": "large polarons", "method": {"name": "r²SCAN+rVV10, by Fröhlich's model and Feynman's solution of it, from the band masses, the Born charges and the vibrations at Γ, with the response to a field in r²SCAN", "program": "dft", "known_error": "In our tests on six simple semiconductors and halides, the electrons' coupling lay within 20% of the value that follows from measurements in five (listed by Devreese, arXiv:cond-mat/0004497) and was half of it in CuCl (whose measured phonon we took from memory), and holes, edges of d or f bands and compounds of Pb, Bi or Po weren't tested."}, "notes": ["Masses are in electron masses, at the polar phonons' energy from each band edge, and α is the Fröhlich coupling. The model leaves out short-range forces, which can trap a carrier whatever its α.", "Here k is in the reciprocal vectors of the cell that is given.", "The remaining notes are on the crystal's structure and ground state.", "The gap in r²SCAN+rVV10 is typically 20 to 30% too narrow, by our tests."], "caution": "Some of these results are doubtful; see the notes after them.", "structure": {"cell": {"a": 5.599, "b": 7.79, "c": 7.701, "alpha": 64.79, "beta": 71.62, "gamma": 71.89}, "sites": [["Ca", "2i", 0.1733, 0.2408, 0.3069], ["H", "2i", -0.0681, 0.869, 1.0111], ["H", "2i", 0.1359, 0.7931, 0.2905], ["H", "2i", 0.1235, 0.3789, 0.7049], ["H", "2i", 0.3446, 0.4522, 0.4564], ["H", "2i", 0.195, 0.5909, 0.9647], ["H", "2i", 0.3647, 0.801, 0.578], ["H", "2i", 0.4449, 0.0635, 0.7891], ["H", "2i", 0.4347, 0.821, 0.0519], ["B", "2i", 0.1723, 0.9752, 0.7368], ["B", "2i", 0.3933, 0.4425, 0.7871], ["O", "2i", 0.0071, 0.1477, 0.1138], ["O", "2i", 0.0537, 0.1833, 0.6773], ["O", "2i", 0.1897, 0.4934, 0.6744], ["O", "2i", 0.2297, 0.9193, 0.5655], ["O", "2i", 0.2835, 0.4588, 0.9772], ["O", "2i", 0.4036, 0.9412, 0.8084], ["O", "2i", 0.4304, 0.42, 0.3378], ["O", "2i", 0.467, 0.7582, 0.1858]], "relaxed_in": "r²SCAN+rVV10", "starting_structure": "a calculated one from the Materials Project"}, "values": {"electron_frohlich_coupling": 2.52, "electron_polaron_binding_meV": 195, "electron_polaron_mass_m_e": 0.89, "hole_frohlich_coupling": 7.74, "hole_polaron_binding_meV": null, "hole_polaron_mass_m_e": null, "mean_longitudinal_polar_phonon_meV": 75}, "ground_state": {"method": "r²SCAN+rVV10", "program": "dft", "energy_above_hull_meV_per_atom": 4, "magnetic_order": "none"}, "notes_on_the_results": {"notes": ["ε∞ is 2.56 and ε₀ is 6.41, and 1/ε∞ − 1/ε₀, as a mean over directions, is 0.234. The longitudinal polar modes that screen most lie between 27 and 168 meV. One mean stands for them only roughly.", "Electrons, at Γ: the conductivity mass is 0.54, and α uses ⟨√m⟩² = 0.54. Summed over the polar modes, α is 2.52, and with a mean phonon of 75 meV the length √(ħ/2mω) is 9.8 Å. The polaron is bound by 195 meV, and its mass is 0.89.", "Holes, at the zone-boundary point k = (0, 0, 0.5): the conductivity mass is 3.8, and α uses ⟨√m⟩² = 5.2. Summed over the polar modes, α is 7.74, and with a mean phonon of 75 meV the length √(ħ/2mω) is 3.1 Å. The polaron is bound by 691 meV, and its mass is 550. With the band's anisotropy, the coupling is taken to add to the polaron's mass as α = 10.51 would in a round band. By direction and band, the masses run from about 1.9 to 51 or more, so one mass stands for them only roughly. The polaron's binding and mass count as no value, since so strongly coupled a carrier may well trap itself and hop, which a large polaron's model doesn't describe."]}, "run_times": {"this_property": ["r²SCAN+rVV10 finite-difference Γ-point phonons with their ground state (38 atoms, 36 k-points): 10 min on 16 vCPUs (Intel Xeon).", "r²SCAN DFPT permittivity and Born charges with their ground state (38 atoms, 36 k-points, further k-points of its own for the field's response): 23 s on 16 vCPUs (Intel Xeon).", "r²SCAN+rVV10 single point with band energies, 3 runs (38 atoms, 36 k-points): from 7 s (bands at 15 k-points) to 18 s (bands at 189 k-points) on 16 vCPUs, summing to 38 s.", "Together these used 3.1 vCPU-hours."]}}